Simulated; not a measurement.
{"formula": "K3Pt2O4", "space_group": "Cmcm", "property": "a calculation that gave no result", "of": {"calculation": "the phonons' Boltzmann equation", "settings": {"functional": "r2SCAN", "temperature": 300, "grain": 100}}, "method": {"name": "the phonons' Boltzmann equation, for the crystal as relaxed in r²SCAN", "program": "dft"}, "notes": ["The remaining notes are on the crystal's structure and ground state.", "The ground state's two gaps alone don't show whether spin–orbit coupling has inverted the bands.", "r²SCAN can choose the wrong magnetic order, or give one to a crystal that really has none."], "caution": "The crystal's structure or ground state is in some doubt; see the notes after the results.", "structure": {"cell": {"a": 6.06, "b": 9.278, "c": 11.522}, "sites": [["K", "4c", 0, 0.2825, 0.25], ["K", "8f", 0, 0.354, 0.5666], ["Pt", "4a", 0, 0, 0], ["Pt", "4c", 0, 0.9163, 0.25], ["O", "16h", 0.2094, 0.0878, 0.6139]], "relaxed_in": "r²SCAN", "starting_structure": "a measured one from the Crystallography Open Database"}, "ground_state": {"method": "r²SCAN", "program": "dft", "energy_above_hull_meV_per_atom": 0, "magnetic_order": "ferromagnetic", "kind_of_order_is_decided_in_this_method": false}, "notes_on_the_results": {"notes": ["The conductivity isn't settled, since in 1 of the first 2 pairs of displaced supercells the electrons settled with other magnetic moments than the crystal's at rest. The supercells have other k-points and another smearing than the ground state, which can change a metal's moments too.", "The remaining notes are on the crystal's structure and ground state.", "The magnetic order is undecided, since the lowest states are too close to rank with confidence.", "In r²SCAN, a gap as narrow as this crystal's is often half the real one, or less."]}, "run_times": {"this_calculation": ["Drawing of randomly displaced supercells: 1 s on 4 vCPUs (AMD EPYC).", "r²SCAN single point, 4 runs (spin-polarised): from 42 s (54 atoms, 18 k-points) to 2.3 min (90 atoms, 12 k-points) on 16 vCPUs (AMD EPYC), summing to 5.4 min.", "Together these used 87 vCPU-minutes."]}}